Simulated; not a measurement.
{"formula": "SrCa7Co6Fe2O24", "space_group": "Amm2", "property": "relaxed structure and formation energy", "method": {"name": "r²SCAN+U (U = 2.3 eV on Co and 2.5 eV on Fe)", "program": "dft", "known_error": "On oxides and halides with a U in our tests, it missed measured formation enthalpies by 0.03 eV per atom and volumes by 1% on average. Its competing phases and elements may have used any of our builds. Put on one zero, their energies agreed within 0.13 meV per atom in nine of ten, but about one magnetic run in fifty ended in another state."}, "notes": ["The hull is built from a list of measured and predicted phases of these elements, in the same method. Most of those were relaxed by a learned potential and then loosely by DFT, which in a few left the potential's cell as it was.", "The energies of the metals with a U, and of O₂, F₂ and Cl₂, each have a shift that is fitted to measured formation enthalpies.", "The states at the Fermi level are averaged over about 0.1 eV.", "A label such as Ca1 counts that element's sites, in the structure's order.", "The formation energy is relative to fcc Sr (ferromagnetic in r²SCAN, unlike the real metal; the moments lower that metal by about 8 meV per Sr atom), fcc Ca, Co's fitted energy, Fe's fitted energy and O₂'s fitted energy.", "r²SCAN+U can choose the wrong magnetic order, or give one to a crystal that really has none."], "caution": "Some of these results are doubtful; see the notes after them.", "structure": {"cell": {"a": 7.472, "b": 10.606, "c": 10.806}, "sites": [["Sr", "2a", 0, 0, -0.0032], ["Ca", "2a", 0, 0, 0.4987], ["Ca", "2b", 0.5, 0, -0.0016], ["Ca", "2b", 0.5, 0, 0.4962], ["Ca", "4d", 0, 0.2476, 0.2416], ["Ca", "4e", 0.5, 0.2445, 0.2534], ["Co", "4c", 0.2518, 0, 0.7469], ["Co", "8f", 0.2512, 0.2487, 0.4979], ["Fe", "4c", 0.2507, 0, 0.2493], ["O", "2a", 0, 0, 0.2847], ["O", "2a", 0, 0, 0.7682], ["O", "2b", 0.5, 0, 0.2117], ["O", "2b", 0.5, 0, 0.7172], ["O", "4d", 0, 0.2467, 0.4554], ["O", "4e", 0.5, 0.2505, 0.5399], ["O", "8f", 0.2941, 0.1217, 0.3718], ["O", "8f", 0.2115, 0.1293, 0.6133], ["O", "8f", 0.2882, 0.1294, 0.8823], ["O", "8f", 0.2145, 0.1259, 0.1305]], "relaxed_in": "r²SCAN+U (U = 2.3 eV on Co and 2.5 eV on Fe)", "before_relaxation": {"source": "a calculated one from the Materials Project", "space_group": "Amm2", "cell": {"a": 7.647, "b": 10.757, "c": 10.739}, "sites": [["Sr", "2a", 0, 0, 0], ["Ca", "2a", 0, 0, 0.4933], ["Ca", "2b", 0.5, 0, 0.0026], ["Ca", "2b", 0.5, 0, 0.4931], ["Ca", "4d", 0, 0.2454, 0.248], ["Ca", "4e", 0.5, 0.2453, 0.248], ["Co", "4c", 0.251, 0, 0.7469], ["Co", "8f", 0.2509, 0.2492, 0.498], ["Fe", "4c", 0.2506, 0, 0.2487], ["O", "2a", 0, 0, 0.2511], ["O", "2a", 0, 0, 0.7446], ["O", "2b", 0.5, 0, 0.249], ["O", "2b", 0.5, 0, 0.7472], ["O", "4d", 0, 0.2458, 0.4974], ["O", "4e", 0.5, 0.249, 0.4979], ["O", "8f", 0.251, 0.1251, 0.3741], ["O", "8f", 0.2508, 0.128, 0.6191], ["O", "8f", 0.2533, 0.1303, 0.8748], ["O", "8f", 0.2538, 0.1272, 0.124]]}}, "values": {"formation_energy_eV_per_atom": -1.959, "energy_above_hull_meV_per_atom": 94, "band_gap_eV": 0.0, "states_at_fermi_level_per_eV_per_atom": 0.1, "unenhanced_sommerfeld_coefficient_mJ_per_K2_per_mol_of_atoms": 0.23, "density_g_per_cm3": 4.72, "volume_Å3_per_atom": 10.7, "magnetic_order": "ferrimagnetic", "kind_of_order_is_decided_in_this_method": false, "net_moment_μB_per_formula_unit": 18.0, "dimensions_of_bonding": 3, "is_polar": true, "nearest_neighbours_Å": {"Co–O": 1.8, "Fe–O": 1.87, "Ca–O": 2.3, "Sr–O": 2.47}, "neighbours": {"Sr": "11 O at 2.47 to 2.84 Å [1 more O at 3.11 Å]", "Ca1": "12 O at 2.31 to 2.91 Å [distorted CaO₁₂ cuboctahedron]", "Ca2, Ca3, Ca4 and Ca5": "11 O at 2.30 to 2.95 Å [1 more O at 3.04 to 3.10 Å]", "Co1": "6 O at 1.88 to 2.02 Å [CoO₆ octahedron, angles 85 to 94°]", "Co2": "6 O at 1.80 to 1.97 Å [CoO₆ octahedron]", "Fe": "6 O (2 at 1.87, 2 at 1.88 and 2 at 1.91 Å) [FeO₆ octahedron]", "O1 and O3": "2 Fe at 1.91 Å (155 to 157° apart) and 3 Ca (1 at 2.30 to 2.31 and 2 at 2.63 to 2.67 Å)", "O2": "2 Co at 1.90 Å (166° apart), 1 Sr at 2.47 Å and 2 Ca at 2.69 Å", "O4 and O6": "2 Co at 1.88 to 1.91 Å (153 to 160° apart) and 3 Ca (1 at 2.31 to 2.39 and 2 at 2.68 to 2.74 Å)", "O5": "2 Co at 1.93 Å (153° apart), 2 Ca at 2.31 and 2.66 Å and 1 Sr at 2.72 Å", "O7": "1 Fe at 1.88 Å, 1 Co at 1.94 Å (Fe–O–Co 161°) and 4 Ca (2 at 2.39 to 2.42 and 2 at 2.89 to 2.93 Å)", "O8": "2 Co at 1.80 and 2.01 Å (162° apart) and 4 Ca (2 at 2.43 to 2.47 and 2 at 2.85 to 2.95 Å)", "O9": "2 Co at 1.82 and 2.02 Å (163° apart), 3 Ca (1 at 2.44, 1 at 2.50 and 1 at 2.94 Å) and 1 Sr at 2.84 Å", "O10": "1 Fe at 1.87 Å, 1 Co at 1.97 Å (Fe–O–Co 163°), 3 Ca (1 at 2.38, 1 at 2.81 and 1 at 2.89 Å) and 1 Sr at 2.54 Å"}, "shortest_distances_of_other_pairs_Å": {"Ca–Fe": 3.19, "Ca–Co": 3.23, "Sr–Co": 3.26, "Sr–Fe": 3.31, "Ca–Ca": 3.69, "Co–Co": 3.71, "Fe–Fe": 3.73, "Sr–Ca": 3.73, "Co–Fe": 3.76}, "lowest_mixture_of_other_formulas": [{"formula": "CaCo2O4", "space_group": "Pmmn", "share_of_atoms": 0.525, "formation_energy_eV_per_atom": -1.879, "structure_is_from": "the Materials Project"}, {"formula": "CaO2", "space_group": "C2/c", "share_of_atoms": 0.225, "formation_energy_eV_per_atom": -2.259, "structure_is_from": "OQMD"}, {"formula": "SrFeO3", "space_group": "Pm-3m", "share_of_atoms": 0.125, "formation_energy_eV_per_atom": -2.236, "structure_is_from": "the Materials Project"}, {"formula": "CaFeO3", "space_group": "Pnma", "share_of_atoms": 0.125, "formation_energy_eV_per_atom": -2.231, "structure_is_from": "the Materials Project"}], "energy_above_that_mixture_meV_per_atom": 94}, "notes_on_the_results": {"notes": ["DFT reaches this structure both by itself and after a learned potential has taken the relaxation's first steps. No distortion of lower symmetry was looked for, except any that an order of spins or orbitals brings, so the crystal may be unstable against one.", "The crystal's relaxation moved far from the starting structure.", "Through its 11 O, Sr shares faces with 4 Ca and 6 Co, edges with 2 Ca and 2 Fe, and corners with 11 Ca. Through its 11 to 12 O, each Ca shares faces with 0 to 2 Sr, 2 to 6 Ca, 4 to 6 Co and 0 to 2 Fe, edges with 0 to 1 Sr, 0 to 2 Ca, 0 to 2 Co and 0 to 2 Fe, and corners with 0 to 4 Sr and 6 to 10 Ca. Through its 6 O, Co1 shares faces with 1 Sr and 6 Ca, an edge with 1 Ca, and corners with 6 Co (Co–O–Co 160 to 166°). Through its 6 O, Co2 shares faces with 1 Sr and 5 Ca, edges with 2 Ca, and corners with 4 Co (Co–O–Co 153 to 163°) and 2 Fe. Through its 6 O, Fe shares faces with 6 Ca, edges with 1 Sr and 1 Ca, and corners with 4 Co and 2 Fe (Fe–O–Fe 155 to 157°).", "No other structure of this formula was found to lie lower.", "In its magnetic order, a distortion shifts atoms by up to 0.02 Å, which is averaged out in the structure that is given. Before that averaging, half of Co1 has 6 O at 1.87 to 2.02 Å and half has 6 O at 1.89 to 2.03 Å.", "Occupations of the d shells' natural orbitals, out of 1 for each spin, with U = 2.3 eV on Co and 2.5 eV on Fe: Co1, majority 1.00 × 2, 0.99, 0.97, 0.96 and minority 0.99, 0.42, 0.22, 0.19, 0.18; Co2, majority 1.00 × 3, 0.88, 0.78 and minority 0.99, 0.47, 0.30, 0.27, 0.26; Fe, majority 1.00 × 3, 0.83, 0.80 and minority 0.34, 0.32, 0.20, 0.19, 0.18.", "The electrons with a U may settle in several states, and this is the lowest that a search found in this cell.", "The crystal comes out as a metal with its U, which suits insulators: a U favours moments, and an order of charges or orbitals that would open a gap can be missed."]}, "run_times": {"relaxation_and_ground_state": ["The learned potential PET-OMat, first guess at the structure, which DFT may not use (40 atoms): 17 s on 4 vCPUs (AMD EPYC).", "r²SCAN+U single point, 59 runs: from 12 s (40 atoms, 3×3×3 k-mesh, spin-polarised) to 10 min (80 atoms, 120 k-points, spin-polarised) on 16 vCPUs, summing to 2.0 h.", "r²SCAN+U search for the lowest filling of the orbitals, 2 runs (40 atoms, 8 k-points, spin-polarised, light settings): 21 to 25 min each on 16 vCPUs (Intel Xeon).", "r²SCAN+U search for the lowest filling of the orbitals (40 atoms, 8 k-points, spin-polarised, light settings): 93 s on 4 vCPUs (AMD EPYC).", "r²SCAN+U relaxation, 7 runs (spin-polarised): from 67 s (40 atoms, 32 k-points, 8 steps) to 8.5 min (40 atoms, 200 k-points, 5 steps) on 16 vCPUs (Intel Xeon), summing to 36 min.", "r²SCAN+U single point with band energies, 2 runs (40 atoms, 200 k-points, spin-polarised): 4.7 min (bands at 37 k-points) and 8.6 min (bands at 162 k-points) on 16 vCPUs (Intel Xeon).", "Together these used 58 vCPU-hours."]}}